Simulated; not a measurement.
{"formula": "NiCo2Se4", "space_group": "Fd-3m", "property": "electric field gradients and quadrupole couplings", "method": {"name": "r²SCAN", "program": "dft", "known_error": "In our tests on 74 crystals, 83 quadrupole couplings of various elements lay typically 10% from the measured ones, and within 25% four times in five, though small ones can be far off."}, "notes": ["The gradients are for atoms at rest. Vzz is the tensor's principal value of largest size. A coupling is the size of eQVzz/h, for the isotope's tabulated quadrupole moment Q (Stone, IAEA, INDC(NDS)-0833, 2021)."], "caution": "Some of these results are doubtful; see the notes after them.", "structure": {"origin_choice": 2, "cell": {"a": 9.825}, "sites": [["Ni", "8a", 0.125, 0.125, 0.125], ["Co", "16d", 0.5, 0.5, 0.5], ["Se", "32e", 0.2589, 0.2589, 0.2589]], "relaxed_in": "r²SCAN", "starting_structure": "a calculated one from the Alexandria database"}, "values": {"sites": {"Ni": {"Vzz_1e21_V_per_m2": 0.0}, "Co": {"Vzz_1e21_V_per_m2": -2.57, "asymmetry": 0.0, "Vzz_axis": "along ⟨111⟩", "isotope": "59Co", "quadrupole_coupling_size_MHz": 26.1, "highest_NQR_line_MHz": 5.6}, "Se": {"Vzz_1e21_V_per_m2": -0.18, "asymmetry": 0.0}}}, "ground_state": {"method": "r²SCAN", "program": "dft", "energy_above_hull_meV_per_atom": 0, "magnetic_order": "none"}, "notes_on_the_results": {"notes": ["Among the atoms of Co, Vzz lies along 4 different directions.", "By Löwdin's projections, Co's d orbitals hold 7.85 electrons, and dxy + dx²−y² − (dxz + dyz)/2 − dz² is −0.09, with z along the axis of Vzz. These counts move charge from anions to cations, so they compare only between sites with like neighbours, and to about 0.03 electron. A positive imbalance makes Vzz more positive, but uneven p orbitals, which aren't counted, often outweigh it.", "At Se, a coarser mesh of k-points may change the gradient by up to a quarter, or by 0.04 × 10²¹ V/m² where it is small.", "The remaining notes are on the crystal's structure and ground state.", "Learned potentials relaxed some other structures of this formula and put them higher, and DFT didn't calculate them, so one may still be lower."]}, "run_times": {"this_property": ["r²SCAN single point with electric field gradients, 2 runs (14 atoms): 21 s (7×7×7 k-mesh) and 38 s (9×9×9 k-mesh) on 4 vCPUs (Intel Xeon).", "r²SCAN single point (14 atoms, 7×7×7 k-mesh): 36 s on 4 vCPUs (Intel Xeon).", "Together these used 6.3 vCPU-minutes."]}}